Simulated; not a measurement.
{"formula": "Sr2SnO2S2", "space_group": "C2/m", "property": "large polarons", "method": {"name": "r²SCAN, by Fröhlich's model and Feynman's solution of it, from the band masses, the Born charges and the vibrations at Γ", "program": "dft", "known_error": "In our tests on six simple semiconductors and halides, the electrons' coupling lay within 20% of the value that follows from measurements in five (listed by Devreese, arXiv:cond-mat/0004497) and was half of it in CuCl (whose measured phonon we took from memory), and holes, edges of d or f bands and compounds of Pb, Bi or Po weren't tested."}, "notes": ["Spin–orbit coupling is left out. Where an edge is made of the levels of Sn, other than s levels, it can change that carrier's mass severalfold, and the other values change with the mass.", "Masses are in electron masses, at the polar phonons' energy from each band edge, and α is the Fröhlich coupling. The model leaves out short-range forces, which can trap a carrier whatever its α.", "Here k is in the reciprocal vectors of the cell that is given.", "The remaining notes are on the crystal's structure and ground state.", "The gap in r²SCAN is typically 20 to 30% too narrow, by our tests."], "values": {"electron_frohlich_coupling": 1.82, "electron_polaron_binding_meV": 74, "electron_polaron_mass_m_e": null, "hole_frohlich_coupling": 3.93, "hole_polaron_binding_meV": 164, "hole_polaron_mass_m_e": 4.7, "mean_longitudinal_polar_phonon_meV": 40}, "structure": {"cell": {"a": 12.135, "b": 3.831, "c": 7.023, "beta": 121.19}, "sites": [["Sr", "4i", 0.1881, 0, 0.7279], ["Sn", "2a", 0, 0, 0], ["O", "4i", 0.1811, 0, 0.075], ["S", "4i", 0.4455, 0, 0.7004]], "relaxed_in": "r²SCAN", "starting_structure": "a calculated one from the Alexandria database"}, "ground_state": {"method": "r²SCAN", "program": "dft", "energy_above_hull_meV_per_atom": 65, "magnetic_order": "none"}, "notes_on_the_results": {"notes": ["ε∞ is 4.69 and ε₀ is 17.4, and 1/ε∞ − 1/ε₀, as a mean over directions, is 0.152. The longitudinal polar modes that screen most lie between 24 and 78 meV. One mean stands for them only roughly.", "Electrons, at Γ: the conductivity mass is 0.39, and α uses ⟨√m⟩² = 0.40. Summed over the polar modes, α is 1.82, and with a mean phonon of 40 meV the length √(ħ/2mω) is 15.5 Å. The polaron is bound by 74.0 meV, and its mass is 0.57. By direction and band, the masses run from about 0.25 to 0.85 or more, so one mass stands for them only roughly. Another valley at a point near k = (0.45, 0.46, 0.14), 0.09 eV further from the gap, is left out. By another interpolation of the bands, summed over the whole zone with any other valleys, the conductivity mass is about 0.44 instead, so the polaron's mass counts as no value.", "Holes, at a point near k = (0.1, 0.43, 0): the conductivity mass is 1.3, and α uses ⟨√m⟩² = 1.8. Summed over the polar modes, α is 3.93, and with a mean phonon of 39 meV the length √(ħ/2mω) is 7.3 Å. The polaron is bound by 164 meV, and its mass is 4.7. With the band's anisotropy, the coupling adds to the polaron's mass, to first order, as α = 5.47 would in a round band. By direction and band, the masses run from about 0.54 to 11 or more, so one mass stands for them only roughly.", "Each band within 0.12 eV of an edge is calculated out to 0.4 Å⁻¹ from it, and interpolated smoothly between the calculated directions. The conductivity mass is from the carriers' mean squared speed in those bands, by Boltzmann's weights. Their kT is set to two fifths of the phonons' energy, so that a parabolic band's current would be carried at that energy.", "For the coupling and the range of masses, a band is taken as a parabola in each direction, which understates α and the polaron's mass where it flattens further out. Where it doesn't reach the phonons' energy, the parabola is fitted where it comes nearest to that, and is rough. In the coupling, a split-off band counts by its Boltzmann factor at 300 K, or is left out if it's over 0.04 eV away and flat in some direction. A polaron's mass is the conductivity mass times the factor that Feynman's whole solution gives for the ellipsoid that best fits its band."]}, "run_times": {"this_property": ["r²SCAN DFPT Γ-point phonons, permittivity and Born charges with their ground state (7 atoms, 72 k-points, further k-points of its own for the field's response): 18 s on 16 vCPUs (AMD EPYC).", "r²SCAN single point with band energies, 6 runs (7 atoms, 72 k-points): from 5 s (bands at 6 k-points) to 8 s (bands at 20 k-points) on 4 vCPUs (Intel Xeon), summing to 38 s.", "r²SCAN single point with band energies (7 atoms, 72 k-points, bands at 393 k-points): 17 s on 16 vCPUs (Intel Xeon).", "r²SCAN single point with band energies (7 atoms, 72 k-points, bands at 393 k-points): 35 s on 4 vCPUs (Intel Xeon).", "Together these used 14 vCPU-minutes."]}}